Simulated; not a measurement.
{"formula": "MnCo3Ir12", "space_group": "P4/mmm", "property": "relaxed structure and formation energy", "method": {"name": "r²SCAN", "program": "dft", "known_error": "On magnetic metals in our tests, it missed measured formation enthalpies by 0.08 eV per atom and volumes by 2% on average. Its competing phases and elements may have used any of our builds. Put on one zero, their energies agreed within 0.13 meV per atom in nine of ten, but about one magnetic run in fifty ended in another state."}, "notes": ["A learned potential took the relaxation's first steps, and DFT finished it. No distortion of lower symmetry was looked for, except any that an order of spins or orbitals brings, so the crystal may be unstable against one.", "The values with spin–orbit coupling rest on a further run, with no atom moved and the spins started along c. All the others leave it out.", "The hull is built from a list of measured and predicted phases of these elements, in the same method. Most of those were relaxed by a learned potential and then loosely by DFT, which in a few left the potential's cell as it was.", "In our tests the cohesive energies of 22 transition metals missed by 0.4 eV per atom on average, and a compound carries its elements' errors in proportion.", "The states at the Fermi level are averaged over about 0.1 eV.", "A label such as Co1 counts that element's sites, in the structure's order.", "The formation energy is relative to antiferromagnetic δ-Mn (lower in r²SCAN than its usual form), ferromagnetic fcc Co (lower in r²SCAN than its usual form) and fcc Ir.", "Our list of phases has no other structure of this formula, so none was compared.", "r²SCAN puts the magnetic metals Cr, Fe and Co too low in energy beside many of their compounds, so one that has been made can seem unstable, most of all where that element is among its competing phases. In our tests, the formation energies of CoSb, Co₂P, Zr₂Co, HfCo₂, FeGe, FeSi and Cr₃Si lay about 0.1 to 0.2 eV per atom above measured ones, but those of Pt's alloys with Cr or Fe (CrPt₃, FePt, FePt₃ and Fe₃Pt) lay about as far below.", "r²SCAN can give a metal moments that are too large, or that the real one lacks, and can choose the wrong order."], "caution": "Some of these results are doubtful; see the notes after them.", "structure": {"cell": {"a": 3.793, "c": 15.159}, "sites": [["Mn", "1a", 0, 0, 0], ["Co", "1b", 0, 0, 0.5], ["Co", "2g", 0, 0, 0.2512], ["Ir", "1c", 0.5, 0.5, 0], ["Ir", "1d", 0.5, 0.5, 0.5], ["Ir", "2h", 0.5, 0.5, 0.2508], ["Ir", "4i", 0, 0.5, 0.1271], ["Ir", "4i", 0, 0.5, 0.3758]], "relaxed_in": "r²SCAN", "before_relaxation": {"source": "a calculated one from the Alexandria database", "space_group": "P4/mmm", "cell": {"a": 3.804, "c": 15.241}, "sites": [["Mn", "1a", 0, 0, 0], ["Co", "1b", 0, 0, 0.5], ["Co", "2g", 0, 0, 0.2519], ["Ir", "1c", 0.5, 0.5, 0], ["Ir", "1d", 0.5, 0.5, 0.5], ["Ir", "2h", 0.5, 0.5, 0.2503], ["Ir", "4i", 0, 0.5, 0.1254], ["Ir", "4i", 0, 0.5, 0.3755]]}}, "values": {"formation_energy_eV_per_atom": -0.03, "energy_above_hull_meV_per_atom": 42, "cohesive_energy_eV_per_atom": 6.46, "band_gap_eV": 0.0, "states_at_fermi_level_per_eV_per_atom": 0.94, "unenhanced_sommerfeld_coefficient_mJ_per_K2_per_mol_of_atoms": 2.23, "density_g_per_cm3": 19.33, "volume_Å3_per_atom": 13.63, "magnetic_order": "ferrimagnetic", "kind_of_order_is_decided_in_this_method": false, "net_moment_μB_per_formula_unit": 0.1, "formation_energy_with_spin_orbit_eV_per_atom": -0.038, "band_gap_with_spin_orbit_eV": 0.0, "states_at_fermi_level_with_spin_orbit_per_eV_per_atom": 0.96, "dimensions_of_bonding": 3, "is_polar": false, "nearest_neighbours_Å": {"Co–Ir": 2.67, "Ir–Ir": 2.67, "Mn–Ir": 2.68}, "neighbours": {"Mn": "12 Ir (4 at 2.68 and 8 at 2.70 Å) [cuboctahedron]", "Co1 and Co2": "12 Ir at 2.67 to 2.68 Å [cuboctahedron]", "Ir1": "4 Mn at 2.68 Å and 8 Ir at 2.70 Å [cuboctahedron]", "Ir2, Ir3 and Ir5": "8 Ir at 2.67 to 2.68 Å and 4 Co at 2.67 to 2.68 Å [cuboctahedron]", "Ir4": "8 Ir (2 at 2.67, 4 at 2.68 and 2 at 2.70 Å), 2 Co at 2.67 Å and 2 Mn at 2.70 Å [cuboctahedron]"}, "shortest_distances_of_other_pairs_Å": {"Co–Co": 3.77, "Mn–Mn": 3.79, "Mn–Co": 3.81}, "lowest_mixture_of_other_formulas": [{"formula": "MnIr7", "space_group": "Fm-3m", "share_of_atoms": 0.5, "formation_energy_eV_per_atom": -0.144, "structure_is_from": "Alexandria"}, {"formula": "Ir", "share_of_atoms": 0.312}, {"formula": "Co", "share_of_atoms": 0.188}], "energy_above_that_mixture_meV_per_atom": 42}, "notes_on_the_results": {"notes": ["Another order lies about as low in the rougher runs, and the net moment is small, so the kind of order isn't decided."]}, "run_times": {"relaxation_and_ground_state": ["The learned potential PET-OMat, first guess at the structure, which DFT may not use (16 atoms): 7 s on 4 vCPUs (Intel Xeon).", "r²SCAN single point (16 atoms, 36 k-points, spin-polarised): 25 s on 4 vCPUs (Intel Xeon).", "r²SCAN single point, 17 runs (spin-polarised): from 7 s (16 atoms, 256 k-points, light settings) to 84 s (32 atoms, 486 k-points) on 16 vCPUs, summing to 9.1 min.", "r²SCAN relaxation, 3 runs (spin-polarised): from 11 s (16 atoms, 196 k-points, 4 steps) to 45 s (32 atoms, 100 k-points, 4 steps) on 16 vCPUs, summing to 71 s.", "r²SCAN single point with band energies (16 atoms, 972 k-points, bands at 111 k-points, spin-polarised): 33 s on 16 vCPUs (AMD EPYC).", "r²SCAN single point with density of states (16 atoms, 98 k-points, 784-point k-mesh for the density of states, spin-polarised): 25 s on 16 vCPUs (Intel Xeon).", "r²SCAN+SOC single point with density of states (16 atoms, 98 k-points, 784-point k-mesh for the density of states): 37 s on 16 vCPUs (AMD EPYC).", "Together these used 3.2 vCPU-hours."]}}